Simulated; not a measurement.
{"formula": "Cs3Sr2PbBr9", "space_group": "P-3m1", "property": "band gap", "method": {"name": "HSE06, without phonons or spin–orbit coupling, but for the values that name the coupling", "program": "dft", "known_error": "In our tests on ten halides of Tl or Pb, HSE06 without spin–orbit coupling missed the measured gap by 0.3 eV on average, either way."}, "notes": ["The change that spin–orbit coupling makes to the gap is from HSE06 made self-consistent with it.", "In our tests on five halides of Tl or Pb, HSE06's gap with the coupling was 0.4 to 1.0 eV narrower than the measured one."], "values": {"band_gap_eV": 4.84, "gap_type": "indirect", "valence_top_at": "H", "conduction_bottom_at": "A", "least_direct_gap_eV": 4.94, "least_direct_gap_at": "A", "band_gap_with_spin_orbit_eV": 4.13, "least_direct_gap_with_spin_orbit_eV": 4.2}, "structure": {"cell": {"a": 8.356, "c": 10.234}, "sites": [["Cs", "1a", 0, 0, 0], ["Cs", "2d", "1/3", "2/3", 0.3385], ["Sr", "2d", "1/3", "2/3", 0.8341], ["Pb", "1b", 0, 0, 0.5], ["Br", "3e", 0.5, 0, 0], ["Br", "6i", 0.1669, 0.8331, 0.666]], "relaxed_in": "r²SCAN+rVV10", "starting_structure": "a calculated one from the Alexandria database"}, "ground_state": {"method": "r²SCAN+rVV10", "program": "dft", "energy_above_hull_meV_per_atom": 48, "band_gap_eV": 4.41, "band_gap_with_spin_orbit_eV": 3.67, "magnetic_order": "none"}, "run_times": {"this_property": ["HSE06 single point with band energies, 2 runs (15 atoms, bands at 2 k-points): 32 s (9 k-points) and 48 s (18 k-points) on 16 vCPUs (Intel Xeon).", "HSE06+SOC single point with band energies (15 atoms, 9 k-points, bands at 2 k-points): 79 s on 32 vCPUs (Intel Xeon).", "Together these used 63 vCPU-minutes."]}}